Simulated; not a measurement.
{"film": "amorphous In–Ga–Zn oxide (In:Ga:Zn = 1:1:2)", "defect": "one H in an oxygen vacancy", "method": "Plane-wave PAW DFT in VASP 6.6.1, with the potentials In_d, Ga_d_GW, Zn, O and H, at 450 eV, in a periodic amorphous cell of about 72 metal atoms, made self-consistent at the one k-point (¼, ¼, ¼). Each run begins with a rough one in PBEsol, which in a charged cell gives a BRMIX warning, as it starts from neutral atoms. Every run is a single point at a structure that r²SCAN relaxed in our DFT code, in a cell that a learned potential had quenched. A defect's structure is a minimum from a search about one site. It needn't be the lowest there, nor its charge the stable one. The cell has one defect for about 100 O, and a uniform background cancels any charge. Its O are matched to the perfect film's by the least movement, which also names any vacant site, and a distance from the defect is from the nearest of that site and its H. r²SCAN and LAK are meta-GGAs, and HSE06 is a screened hybrid. A hyperfine coupling, as ESR or ENDOR sees it, is between the cell's one unpaired electron and a nucleus, with the atoms at rest, scalar relativity and no spin–orbit coupling. It has an isotropic (Fermi contact) part and a dipolar one, and its principal values include both. The core's polarisation is included for O, and left out for the metals. The nuclear g-factors are 5.586 for ¹H, −0.758 for ¹⁷O, 1.231 for ¹¹⁵In, 1.344 for ⁶⁹Ga and 0.350 for ⁶⁷Zn, from PySCF's table. An atom's spin is that within its own sphere, so the atoms' spins add up to less than one, and H's small sphere holds only about 37% of a neutral H atom's. The spread is the share of the atoms over which the spin lies, by the participation ratio of their spins' sizes. The pattern's standard deviation is that in field of all the ESR lines together, resolved splittings included, from the couplings of all the cell's In, Ga and H, taken as those isotopes, over all directions, at a g of 2 and in a much greater field. It isn't one line's width, and where one nucleus gives most of it, ESR may see separate lines. In, Ga and Zn count as bonded to O within 2.65, 2.35 and 2.5 Å, and to H within 2.45, 2.2 and 2.25, and H to O within 1.3.", "film's_making": "The film is modelled by 8 cubic, periodic and stoichiometric cells of 162 atoms, with no surface and no hydrogen of their own. A learned potential cooled each from a melt, at 30 K/ps from 1,900 to 700 K, at no pressure. Most compositions were cooled more slowly, but those like this one then tend to crystallise. r²SCAN relaxed the cells to zero pressure, though a cube keeps a shear stress of about 1 GPa, and aged them: it put a vacancy (neutral, and +2) or a proton at each O, or a hydride beside each metal atom, relaxed, undid that and relaxed again, and kept any form that was over 0.04 eV lower with no O–O or metal–metal bond. A wider search can still find lower ones. A sputtered or ALD film isn't made so, and its structure may differ.", "known_errors": "Such a form is almost never the stable one, and many sites have none. Of about 2,100, 99% lay over the mean of the two neighbouring charges in HSE06, and a neutral H atom by 1.7 to 3.2 eV. In eight small radicals in r²SCAN, each element's largest principal values were on average within 3% of those of PySCF with all electrons. In another, whose spin lies in a p orbital of O, r²SCAN's isotropic part there was 50% too large, and HSE06's 4%. At a Zn with spin in its d shell, the core's term that is left out can exceed the isotropic coupling. In six defects' cells in r²SCAN, four k-points moved the largest isotropic coupling by at most 3%, though in three the gap closed, so a larger cell, which wasn't tried, might not hold the electron so. LAK's and HSE06's values are at r²SCAN's structure, and would differ at their own. No second code has repeated a film.", "lab_check": "Against the largest principal values at ten nuclei, of interstitial Zn in ZnSe, H in CaF₂, muonium in MgO and the radicals ZnH, GaO and InO, HSE06's median miss was 5%, with eight within 30%, which passes our bars of 15% and three quarters. r²SCAN's was 5%, and LAK's 6%. But the only Ga and In among them, in GaO and InO, were 46 and 68% too small in HSE06, 30 and 44% in r²SCAN, and 10 and 12% in LAK. We found no measured coupling of a vacancy, or in a film.", "series": "Hyperfine couplings: single H atoms in oxygen vacancies in amorphous In–Ga–Zn oxide (In:Ga:Zn = 1:1:2)", "cell": {"name": "cell 7, site 139", "atoms_with_no_defect": "In18 Ga18 Zn36 O90", "side_Å": 12.91, "film's_density_g/cm³": 5.67}, "charge": "0", "hydrogen_is": "H on metal", "metals_about_the_vacant_site_in_the_perfect_film": "GaZn3", "atoms_within_4_Å_of_the_defect_or_described_below,_by_their_numbers_in_this_cell,_xyz_in_Å": "the vacant site: 1.13 3.02 1.04; H 161: 0.00 0.00 0.00; Ga 34: -0.51 -1.14 1.14; Zn 69: -0.22 2.21 1.87; Ga 28: 2.16 3.63 2.39; Zn 65: -1.51 0.60 -0.89; Zn 54: 1.72 0.21 -0.81; O 126: -1.06 2.32 0.17; O 88: 3.75 3.55 1.47; O 110: -0.42 -2.69 0.13; O 98: 0.88 -1.33 2.28; O 158: 1.84 5.43 2.38; Zn 40: -0.17 3.31 -1.54; O 94: 1.75 -1.43 -1.82; O 95: -2.21 -0.82 1.76; O 113: 1.50 1.95 -1.74; O 114: -2.79 -0.84 -0.96; O 117: -1.22 0.95 -2.68; O 144: 3.03 0.31 0.59; O 128: 2.42 2.81 3.99; Zn 64: 0.27 -2.77 -1.69; Zn 44: 4.23 1.78 0.73; Zn 53: 3.87 4.69 -0.21; O 119: -0.65 1.01 3.33; O 87: -0.52 3.92 4.13; O 131: -0.10 5.33 -1.52; Zn 56: 0.45 1.41 -3.42; Ga 20: -3.35 -1.69 0.57; O 96: 4.38 2.89 -1.03; O 112: 2.71 5.65 -1.35; In 13: 3.49 -6.06 2.24; In 9: -1.49 5.42 5.22", "about_this_form": ["This form is a separate and much higher structure, and not the next lower charge's form with one electron fewer."], "electrons": "one more than O²⁻, OH⁻, H⁻ and H₂ need", "spin's_spread": {"r²SCAN": 0.047, "LAK": 0.048, "HSE06": 0.041}, "atom_with_the_most_spin_in_its_sphere": {"r²SCAN": "Ga 28", "LAK": "Ga 28", "HSE06": "Ga 28"}, "nuclei,_which_are_any_H_and_the_atoms_with_the_most_spin_or_contact_density": [{"nucleus": "¹H of atom 161", "neighbours_(and_how_many_O_each_metal_has)": "Ga at 1.69 Å (3 O), Zn at 1.85 Å (3 O), Zn at 1.92 Å (3 O); nearest O at 2.55 and 2.73 Å", "spin_in_s,_p_and_d": {"r²SCAN": "0.001 0.000 0.000", "LAK": "0.001 0.000 0.000", "HSE06": "0.001 0.000 0.000"}, "isotropic_coupling_MHz": {"r²SCAN": 3.8, "LAK": 3.5, "HSE06": 3.2}, "principal_values_MHz": {"r²SCAN": [2.5, 2.9, 6.0], "LAK": [2.3, 2.6, 5.7], "HSE06": [1.9, 2.2, 5.5]}}, {"nucleus": "⁶⁹Ga of atom 28", "neighbours": "O at 1.82, 1.83 and 1.84 Å; nearest metal Zn at 2.82 Å", "from_the_defect_Å": 1.81, "in_the_perfect_film": "O at 1.81, 1.82, 1.84 and 1.86 Å; nearest metal Zn at 2.91 Å", "moved_from_there_Å": 0.15, "spin_in_s,_p_and_d": {"r²SCAN": "0.049 0.080 0.015", "LAK": "0.049 0.077 0.014", "HSE06": "0.054 0.087 0.016"}, "isotropic_coupling_MHz": {"r²SCAN": 914, "LAK": 919, "HSE06": 981}, "principal_values_MHz": {"r²SCAN": [855, 859, 1028], "LAK": [858, 860, 1039], "HSE06": [919, 922, 1103]}}, {"nucleus": "⁶⁷Zn of atom 69", "neighbours": "O at 1.90 and 1.95 Å; nearest metal Ga at 2.82 Å", "from_the_defect_Å": 1.78, "in_the_perfect_film": "O at 1.90, 1.97, 2.05 and 2.06 Å; nearest metal Zn at 2.86 Å", "moved_from_there_Å": 0.56, "spin_in_s,_p_and_d": {"r²SCAN": "0.058 0.056 0.015", "LAK": "0.059 0.057 0.015", "HSE06": "0.063 0.057 0.014"}, "isotropic_coupling_MHz": {"r²SCAN": 263, "LAK": 255, "HSE06": 273}, "principal_values_MHz": {"r²SCAN": [250, 257, 282], "LAK": [241, 248, 274], "HSE06": [260, 266, 293]}}, {"nucleus": "¹⁷O of atom 128", "neighbours_(and_how_many_O_each_metal_has)": "Ga at 1.82 Å (3 O), Zn at 1.87 Å (4 O), Zn at 1.95 Å (4 O)", "from_the_defect_Å": 3.23, "in_the_perfect_film": "Ga at 1.82 Å (4 O), Zn at 1.87 Å (4 O), Zn at 1.94 Å (4 O)", "moved_from_there_Å": 0.14, "spin_in_s,_p_and_d": {"r²SCAN": "0.006 0.091 0.000", "LAK": "0.006 0.091 0.000", "HSE06": "0.006 0.085 0.000"}, "isotropic_coupling_MHz": {"r²SCAN": -46.6, "LAK": -50.5, "HSE06": -45.3}, "principal_values_MHz": {"r²SCAN": [-28.0, -28.8, -83.1], "LAK": [-33.1, -33.9, -84.6], "HSE06": [-27.7, -28.3, -79.8]}}, {"nucleus": "¹⁷O of atom 126", "neighbours_(and_how_many_O_each_metal_has)": "Zn at 1.90 Å (2 O), Ga at 1.97 Å (5 O), Zn at 2.07 Å (3 O), Zn at 2.16 Å (5 O)", "from_the_defect_Å": 2.45, "in_the_perfect_film": "Ga at 1.83 Å (4 O), Zn at 1.95 Å (4 O), Zn at 1.97 Å (4 O), Zn at 2.05 Å (4 O)", "moved_from_there_Å": 2.28, "spin_in_s,_p_and_d": {"r²SCAN": "0.004 0.047 0.000", "LAK": "0.004 0.052 0.000", "HSE06": "0.004 0.043 0.000"}, "isotropic_coupling_MHz": {"r²SCAN": -35.8, "LAK": -39.3, "HSE06": -34.9}, "principal_values_MHz": {"r²SCAN": [-26.5, -26.7, -54.2], "LAK": [-30.0, -30.0, -58.0], "HSE06": [-26.1, -26.4, -52.1]}}, {"nucleus": "¹¹⁵In of atom 13", "neighbours": "O at 2.07, 2.12, 2.12, 2.18 and 2.18 Å; nearest metal Zn at 2.91 Å", "from_the_defect_Å": 4.66, "in_the_perfect_film": "O at 2.10, 2.13, 2.13, 2.14 and 2.16 Å; nearest metal Zn at 2.90 Å", "moved_from_there_Å": 0.06, "spin_in_s,_p_and_d": {"r²SCAN": "0.002 0.001 0.001", "LAK": "0.001 0.002 0.001", "HSE06": "0.002 0.001 0.001"}, "isotropic_coupling_MHz": {"r²SCAN": 49.8, "LAK": 42.5, "HSE06": 41.2}, "principal_values_MHz": {"r²SCAN": [47.1, 47.8, 54.6], "LAK": [39.6, 40.2, 47.6], "HSE06": [38.5, 39.0, 46.1]}}, {"nucleus": "¹¹⁵In of atom 9", "neighbours": "O at 2.02, 2.03, 2.09 and 2.13 Å; nearest metal Zn at 3.19 Å", "from_the_defect_Å": 5.48, "in_the_perfect_film": "O at 2.02, 2.02, 2.07 and 2.14 Å; nearest metal Zn at 3.18 Å", "moved_from_there_Å": 0.07, "spin_in_s,_p_and_d": {"r²SCAN": "0.001 0.001 0.000", "LAK": "0.001 0.001 0.000", "HSE06": "0.001 0.001 0.000"}, "isotropic_coupling_MHz": {"r²SCAN": 44.4, "LAK": 38.4, "HSE06": 39.3}, "principal_values_MHz": {"r²SCAN": [42.6, 42.9, 47.9], "LAK": [36.4, 36.7, 42.1], "HSE06": [37.5, 37.7, 42.6]}}], "ESR_pattern's_standard_deviation_mT": {"whole": {"r²SCAN": 37.3, "LAK": 37.4, "HSE06": 39.8}, "without_the_nucleus_that_adds_most": {"r²SCAN": 7.1, "LAK": 6.2, "HSE06": 6.1}}, "run_times": ["r²SCAN single point with spin, and hyperfine couplings, in VASP (162 atoms): 1,980 s on 16 vCPUs (Intel Xeon).", "LAK single point with spin, and hyperfine couplings, in VASP (162 atoms): 1,298 s on 16 vCPUs (Intel Xeon).", "HSE06 single point with spin, and hyperfine couplings, in VASP (162 atoms): 5,237 s on 32 vCPUs (AMD EPYC)."]}